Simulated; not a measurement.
{"formula": "Ba2ThF8", "space_group": "I4/mmm", "property": "band gap", "method": {"name": "HSE06, without phonons or spin–orbit coupling, but for the values that name the coupling", "program": "dft"}, "notes": ["The change that spin–orbit coupling makes to the gap is from HSE06 made self-consistent with it."], "values": {"band_gap_eV": 8.83, "gap_type": "direct", "valence_top_at": "Γ", "conduction_bottom_at": "Γ", "least_direct_gap_eV": 8.83, "band_gap_with_spin_orbit_eV": 8.79, "gap_type_with_spin_orbit": "indirect", "least_direct_gap_with_spin_orbit_eV": 8.82}, "structure": {"cell": {"a": 6.309, "c": 11.361}, "sites": [["Ba", "4d", 0, 0.5, 0.25], ["Th", "2a", 0, 0, 0], ["F", "16m", 0.2109, 0.2109, 0.1224]], "relaxed_in": "r²SCAN", "starting_structure": "a calculated one, made by putting other elements into a structure from the Materials Project or the Crystallography Open Database and relaxing it with the learned potential PET-OMat"}, "ground_state": {"method": "r²SCAN", "program": "dft", "energy_above_hull_meV_per_atom": 44, "band_gap_eV": 7.54, "band_gap_with_spin_orbit_eV": 7.53, "magnetic_order": "none"}, "notes_on_the_results": {"on_the_method": {"known_error": "In our tests on 19 halides to which it gave over 6 eV, HSE06 was 2 eV narrower than the measured gap on average."}}, "run_times": {"this_property": ["HSE06 single point with band energies (11 atoms, 3×3×3 k-mesh, bands at 7 k-points): 11 s on 16 vCPUs (AMD EPYC).", "HSE06 single point (11 atoms, 16 k-points): 7 s on 16 vCPUs (AMD EPYC).", "HSE06+SOC single point (11 atoms, 16 k-points): 26 s on 16 vCPUs (Intel Xeon).", "Together these used 12 vCPU-minutes."]}}